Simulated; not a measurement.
{"formula": "La3Pd7Sb4", "space_group": "C2/m", "property": "plasma frequency and Fermi velocity", "method": {"name": "r²SCAN", "program": "The DFT code and BoltzTraP2 26.3.1", "known_error": "In our tests on 28 metals, its plasma frequencies missed the measured ones by 13% in the median and were mostly too high, most of all in the magnets Fe and FeSn, at 1.7 and 2.6 times the measured."}, "notes": ["BoltzTraP2 interpolated the bands from 1412 irreducible k-points. The sums over the Fermi surface are at 300 K, without spin–orbit coupling. The plasma frequency is Drude's, unscreened. All electrons are taken to have one mean free path λ, which isn't calculated. Correlations that make electrons heavier are left out."], "structure": {"cell": {"a": 16.517, "b": 4.494, "c": 10.076, "beta": 126.52}, "sites": [["La", "2a", 0, 0, 0], ["La", "4i", 0.3259, 0, 0.315], ["Pd", "2c", 0, 0, 0.5], ["Pd", "4i", 0.1323, 0, 0.8642], ["Pd", "4i", 0.3124, 0, 0.6725], ["Pd", "4i", 0.4995, 0, 0.2847], ["Sb", "4i", 0.1165, 0, 0.393], ["Sb", "4i", 0.3315, 0, 0.958]], "relaxed_in": "r²SCAN", "starting_structure": "a calculated one from the Alexandria database"}, "values": {"plasma_frequency_eV": 2.52, "rms_fermi_velocity_1e5_m_per_s": 3.28, "resistivity_times_mean_free_path_1e-16_ohm_m2": 27.7, "lowest_plasma_frequency_eV": 1.92, "highest_plasma_frequency_eV": 3.3, "resistivity_times_mean_free_path_along_best_axis_1e-16_ohm_m2": 17.0, "resistivity_times_mean_free_path_along_worst_axis_1e-16_ohm_m2": 46.1}, "ground_state": {"method": "r²SCAN", "program": "dft", "energy_above_hull_meV_per_atom": 13, "magnetic_order": "none"}, "notes_on_the_results": {"notes": ["The plasma frequency is 3.30 eV along b, 2.12 at 12° from c and 1.92 at 12° from the normal to the bc plane, with a root mean square of 2.52. On their own k-mesh, these sums have 0.48 states per eV and atom at the Fermi level.", "The resistivity times λ is 17.0 × 10⁻¹⁶ Ω m² along b, 36.3 at 2° from c and 46.1 at 2° from the normal to the bc plane, with a harmonic mean of 27.7."]}, "run_times": {"this_property": ["r²SCAN single point with band energies, 8 runs (14 atoms, 160 k-points): from 10 s (bands at 85 k-points) to 98 s (bands at 706 k-points) on 16 vCPUs, summing to 7.1 min.", "BoltzTraP2, band interpolation and Boltzmann transport, 4 runs (14 atoms, 7 bands): from 3 s (85 irreducible k-points) to 14 s (1,412 irreducible k-points) on 4 vCPUs (AMD EPYC), summing to 25 s.", "Together these used 1.9 vCPU-hours."]}}